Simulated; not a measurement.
{"formula": "AgCuF3", "space_group": "P-1", "property": "lattice thermal conductivity", "of": {"temperature_K": 300}, "method": {"name": "the phonons' Boltzmann equation with three-phonon, four-phonon and isotope scattering but none by spins, and wave-like tunnelling between branches, on forces from r²SCAN", "program": "The DFT code, phono3py 4.13 and FourPhonon 1.3, with our own scripts for the force constants", "known_error": "In our tests near 300 K, some in PBEsol, crystals that were too anharmonic for this method or had imaginary modes came out at 0.3 to 4 times the measured value."}, "notes": ["The crystal is taken as perfectly ordered, and any mixing of its elements on one kind of site, as in a solid solution, would usually lower the conductivity, and greatly if their masses differ widely.", "The forces are those of the antiferromagnetic state that was calculated, at 0 K. Heat that the spins carry is left out, and so is their scattering of phonons. That scattering would lower the lattice's part, above all where the spins are disordered. In our test at 300 K, MnF₂, MnO and MnTe, and NiO and Fe₂O₃ with a U, came out at 0.7 to 1.4 times their measured conductivities, but Cr₂O₃ at 3.4 times.", "An element's sites are numbered in the order in which the structure lists them.", "Wavevectors q are in the reciprocal axes of the conventional cell.", "The remaining notes are on the crystal's structure and ground state.", "r²SCAN can choose the wrong magnetic order, or give one to a crystal that really has none."], "caution": "Some of these results are doubtful; see the notes after them.", "structure": {"cell": {"a": 5.555, "b": 5.553, "c": 8.08, "alpha": 89.14, "beta": 89.39, "gamma": 85.64}, "sites": [["Ag", "2i", 0.0338, 0.503, 0.2502], ["Ag", "2i", 0.4649, 0.0121, 0.7503], ["Cu", "1a", 0, 0, 0], ["Cu", "1b", 0, 0, 0.5], ["Cu", "1e", 0.5, 0.5, 0], ["Cu", "1h", 0.5, 0.5, 0.5], ["F", "2i", 0.0268, 0.9228, 0.7276], ["F", "2i", 0.1866, 0.2673, 0.9648], ["F", "2i", 0.2336, 0.3127, 0.5354], ["F", "2i", 0.2858, 0.7868, 0.4514], ["F", "2i", 0.2922, 0.7917, 0.0443], ["F", "2i", 0.4946, 0.4202, 0.2278]], "relaxed_in": "r²SCAN", "starting_structure": "a calculated one from the Materials Project"}, "values": {"conductivity_W_per_m_K": null}, "ground_state": {"method": "r²SCAN", "program": "dft", "energy_above_hull_meV_per_atom": 0, "magnetic_order": "antiferromagnetic"}, "notes_on_the_results": {"notes": ["The conductivity isn't settled, since at 300 K the calculated widths of its phonons are on average 13.1% of their frequencies, and we trust this perturbation theory only up to 8%. The fitted force constants give no imaginary phonon.", "The solution itself came to 0.90 W/(m K), as a mean over directions. That and the figures below may be far off, and count as no values. In our tests, crystals that were too anharmonic mostly came out at 0.4 to 0.9 times their measured conductivities, but CuI at 4 times. The force constants were fitted to the forces in 70 randomly displaced supercells, with Born charges found by perturbation theory with PBEsol+U, on the crystal as relaxed in that, with a U of 7 eV on Cu.", "By direction, the solution came to 0.93 W/(m K) along a, 0.97 along b and 0.77 along c, and its principal values are 0.75, 0.78 and 1.16. The lowest lies 42° from c.", "The heat capacity is 2.99 MJ/(m³ K). In displacements as large as classical thermal motion's, the cubic forces are 26% of the harmonic ones. The strongest bonds set that figure, which says little of a loosely held atom. Over all the modes, most of which carry little heat, the phonons' widths are on average 13.1% of their frequencies. Four-phonon collisions make 25% of the scattering of those that carry the heat.", "Half of the heat is carried by phonons below 55 cm⁻¹, and nine tenths below 386, in a spectrum that reaches 525. Half is carried by free paths of over 0.61 nm, in modes that hold 4.4% of the heat capacity. Half is carried by phonons that are faster than 1.6 km/s, and half by those that live longer than 0.76 ps. These medians follow whichever modes still carry the heat, so more scattering can raise them.", "By frequency, in steps of 50 cm⁻¹ from zero, the shares of the heat are 49, 8, 9, 3, 4, 3, 8, 8, 2 and 5%, with 1% above 500. By branch, counted from the lowest at each wavevector, the first 6 carry 16, 22, 9, 2, 1 and 1%, and the other 54 together 49%.", "These are the 8 modes with the largest shares of the heat on this mesh of 405 wavevectors, each with its number of equivalent wavevectors, its frequency, speed and lifetime, and their joint share: branch 2 at q = (0, 1/9, 0), ×2, 13 cm⁻¹, 2.0 km/s, 17 ps, 2.4%; branch 2 at q = (0, 0, 1/5), ×2, 15 cm⁻¹, 1.8 km/s, 13 ps, 2.1%; branch 2 at q = (1/9, 0, 0), ×2, 12 cm⁻¹, 1.8 km/s, 14 ps, 1.8%; branch 1 at q = (0, 0, 1/5), ×2, 15 cm⁻¹, 1.9 km/s, 9.7 ps, 1.7%; branch 3 at q = (1/9, 0, 0), ×2, 26 cm⁻¹, 3.5 km/s, 2.9 ps, 1.3%; branch 2 at q = (1/9, 1/9, 0), ×2, 17 cm⁻¹, 1.8 km/s, 11 ps, 1.3%; branch 3 at q = (0, 1/9, 0), ×2, 27 cm⁻¹, 3.8 km/s, 2.2 ps, 1.2%; branch 3 at q = (0, 0, 1/5), ×2, 31 cm⁻¹, 3.4 km/s, 1.9 ps, 1.1%. The modes nearest Γ also stand for the longer waves that the mesh misses, so their shares, and those of the lowest frequencies, depend on the mesh. The four-phonon rates are sampled at random, so the lifetime and share of a mode that is scattered mostly that way can be far off.", "It would be 16% higher without four-phonon scattering, the same with one isotope of each element, and 1% lower by relaxation times, which treat every collision as resisting the flow. Tunnelling between modes gives 59% of it, or 0.53 W/(m K), which is left out of the shares of the heat above. Our own correction for the longest sound waves, which phono3py's mesh samples poorly, gives 4% of the conductivity. In grains of 100 nm, whose walls scatter every phonon, it is 0.88 W/(m K), or 98% as much. Of the heat in those grains, tunnelling aside, half is carried below 65 cm⁻¹ and nine tenths below 391, and the lowest three branches carry 44%. With the bulk crystal's tunnelling, the conductivity within such a grain is 0.91 W/(m K) along a, 0.95 along b and 0.75 along c. Tunnelling isn't calculated again for the mean values without four-phonon scattering, with one isotope of each element and in grains, but is held at 0.53 W/(m K).", "By the fitted force constants, the lowest optical mode at Γ is 45 cm⁻¹, with 58% of its kinetic energy on F (28% on F4 and 12% on F3) and 42% on Ag (29% on Ag2 and 14% on Ag1); and the lowest mode of the waves that double the cell, at q = (0, 1/2, 1/2), is 31 cm⁻¹, with 64% of its kinetic energy on Ag (33% on Ag1 and 31% on Ag2), 26% on F and 11% on Cu. Under 40 cm⁻¹ the fit can be off by tens of cm⁻¹, and can hide a weak instability.", "At 300 K its phonons are strongly damped. Heat then also shifts their frequencies, which is left out, and can change the value by a third or more.", "A separate calculation of its harmonic spectrum, by frozen waves, found no imaginary mode at its own wavevectors.", "The remaining notes are on the crystal's structure and ground state.", "Without a U, the gap in r²SCAN of a compound with moments on an open d shell can be several times too narrow."]}, "run_times": {"this_property": ["Drawing of randomly displaced supercells: 6 s on 4 vCPUs (Intel Xeon).", "r²SCAN single point, 74 runs (spin-polarised): from 52 s (120 atoms, 4 k-points) to 5.2 min (200 atoms, 6 k-points) on 16 vCPUs, summing to 2.7 h.", "PBEsol+U single point, 3 runs (40 atoms, spin-polarised): from 23 s (16 k-points) to 46 s (90 k-points) on 16 vCPUs (AMD EPYC), summing to 1.7 min.", "PBEsol+U search for the lowest filling of the orbitals (40 atoms, 8 k-points, spin-polarised, light settings): 94 s on 4 vCPUs (AMD EPYC).", "PBEsol+U relaxation (40 atoms, 16 k-points, spin-polarised, 6 steps): 50 s on 16 vCPUs (AMD EPYC).", "PBEsol+U single point with band energies, 2 runs (40 atoms, 90 k-points, spin-polarised): 53 s (bands at 7 k-points) and 88 s (bands at 88 k-points) on 16 vCPUs (AMD EPYC).", "PBEsol+U DFPT permittivity and Born charges with their ground state (40 atoms, 48 k-points, 4×4×4 k-mesh for the field's response in a reduced basis, spin-polarised): 14 min on 32 vCPUs (AMD EPYC).", "phono3py and FourPhonon, phonon Boltzmann transport with three-phonon scattering and randomly sampled four-phonon processes, after a fit of force constants to given forces (20 atoms, 405 three-phonon q-points): 16 min on 16 vCPUs (Intel Xeon).", "Together these used 56 vCPU-hours."]}}